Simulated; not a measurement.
{"formula": "BaMnO(BO3)", "space_group": "Pnma", "property": "magnetic ordering temperature, exchange couplings and magnons", "method": {"name": "r²SCAN+U (U = 1.7 eV on Mn) fit to collinear orders' energies, with a classical Monte Carlo", "program": "The DFT code and UppASD 6.0.2", "known_error": "On oxides and fluorides with a U it was mostly too low, and came within a quarter of the measured ordering temperature for 7 of 9 in our first test but only 1 of 11 in a second, where it gave 0.1 to 2 times the measured one, and it was far too high for a ferromagnetic iodide."}, "notes": ["These values belong to the calculated collinear order, which may well not be the real one, and another order would have others.", "The couplings are from the energies of collinear orders, with the relaxed crystal held. 15 runs were made, in cells of up to 56 atoms. The k-meshes have 12 to 24 points.", "The Curie–Weiss temperature is much rougher than an ordering temperature, and can have the wrong sign where couplings compete.", "A coupling's neighbours are the number of such pairs that an atom of its first site has, on average.", "With the same couplings, quantum spins S would have mean-field and Curie–Weiss temperatures (S + 1)/S times as large as these classical ones.", "With a U the couplings and magnons may still be too strong. Classical spins order too low, which can hide that in the temperature.", "The remaining notes are on the crystal's structure and ground state.", "In our tests on oxides, the gap in r²SCAN with a U missed measured ones by 0.5 eV on average, and was about as often too wide as too narrow.", "r²SCAN+U can choose the wrong magnetic order, or give one to a crystal that really has none."], "caution": "Some of these results are doubtful; see the notes after them.", "structure": {"cell": {"a": 6.45, "b": 6.137, "c": 9.028}, "sites": [["Ba", "4c", 0.0111, 0.25, 0.3693], ["Mn", "4a", 0, 0, 0], ["B", "4c", 0.2876, 0.25, 0.7414], ["O", "4c", 0.2477, 0.25, 0.8909], ["O", "4c", 0.406, 0.25, 0.4035], ["O", "8d", 0.1924, 0.5532, 0.1666]], "relaxed_in": "r²SCAN+U (U = 1.7 eV on Mn)", "starting_structure": "a guess, made by putting other elements into another crystal's structure, and relaxing or resizing it with learned potentials"}, "values": {"curie_temperature_K": null, "mean_field_temperature_K": 102, "curie_weiss_temperature_K": 102, "model_keeps_the_order": true, "magnon_bandwidth_meV": 28, "spin_wave_stiffness_meV_Å2": 2.8, "exchange_stiffness_pJ_per_m": 0.05, "mean_spins_with_what_they_induce_μB": {"Mn": 4.0}, "chief_couplings": [{"pair": "Mn–Mn", "distance_Å": 3.07, "neighbours": 2, "J_meV": 13.9}, {"pair": "Mn–Mn", "distance_Å": 5.55, "neighbours": 4, "J_meV": -0.09}, {"pair": "Mn–Mn", "distance_Å": 6.14, "neighbours": 2, "J_meV": -0.8}, {"pair": "Mn–Mn", "distance_Å": 6.34, "neighbours": 8, "J_meV": 0.07}, {"pair": "Mn–Mn", "distance_Å": 6.45, "neighbours": 2, "J_meV": 0.02}, {"pair": "Mn–Mn", "distance_Å": 7.14, "neighbours": 4, "J_meV": -0.01}]}, "ground_state": {"method": "r²SCAN+U", "program": "dft", "energy_above_hull_meV_per_atom": 0, "magnetic_order": "ferromagnetic", "kind_of_order_is_decided_in_this_method": false}, "notes_on_the_results": {"notes": ["They are fitted to E = −Σ J e·e over pairs of unit vectors, so a positive J favours parallel spins. There are 7 couplings, out to 7.1 Å, which take in those of longer bonds. The fit misses the energies by 0.01 meV per spin, where those energies span 28 meV per spin.", "All of one atom's couplings add up to: Mn +26.4 meV.", "In the model this order is stable against every small turn, so no spiral, canting or other order lies lower.", "In a classical Monte Carlo (UppASD) it orders at 11 K, against 102 K in mean field. Its couplings of over a twentieth of the strongest join the spins only into chains. The Monte Carlo's figure then rests on what little holds the order together, and on the shape of the sample that was simulated, so it isn't given as a value. Whether and where the real crystal orders would also depend on quantum fluctuations and on the anisotropy, which is left out.", "The magnons are from linear spin-wave theory without anisotropy. Their stiffness is the geometric mean of three principal values that run from 0.49 to 52 meV Å².", "The remaining notes are on the crystal's structure and ground state.", "The magnetic order is undecided, since the lowest states are too close to rank with confidence.", "The gap depends on the order: in r²SCAN+U and on the same k-points, another state, with opposed spins and no net moment, has a gap that is 0.19 eV wider."]}, "run_times": {"this_property": ["r²SCAN+U single point, 4 runs (28 atoms, 24 k-points, spin-polarised): 30 to 35 s each on 4 vCPUs (AMD EPYC), summing to 2.2 min.", "r²SCAN+U single point, 11 runs (56 atoms, spin-polarised): from 21 s (12 k-points) to 31 s (18 k-points) on 16 vCPUs (AMD EPYC), summing to 4.5 min.", "UppASD, classical Heisenberg Monte Carlo temperature scan with the model's ground state and spin waves (4 spins and 44 couplings per cell, supercells of some thousands of spins): 20 s on 16 vCPUs (AMD EPYC).", "Together these used 87 vCPU-minutes."]}}